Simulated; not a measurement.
{"formula": "C10H6OS2", "space_group": "P2_12_12_1", "property": "band gap", "method": {"name": "HSE06, without phonons or spin–orbit coupling, but for the values that name the coupling", "program": "dft", "known_error": ""}, "notes": ["HSE06's band edges were sought on its k-mesh, at points where the ground state's bands lie at or near their edges, and where its own levels pointed to a narrower gap. So a place that symmetry doesn't fix is usually taken from those bands, and is only rough.", "Coordinates of k are in the reciprocal axes of the conventional cell."], "values": {"band_gap_eV": 3.23, "gap_type": "direct", "valence_top_at": "near k = (0.4, 0.03, 0.08)", "conduction_bottom_at": "near k = (0.4, 0.03, 0.08)", "least_direct_gap_eV": 3.23, "band_gap_with_spin_orbit_eV": 3.23}, "structure": {"cell": {"a": 5.674, "b": 9.324, "c": 16.61}, "sites": [["C", "4a", -0.0016, 0.082, 0.4238], ["C", "4a", 0.0527, 0.2295, 0.8832], ["C", "4a", 0.0615, 0.4663, 0.0254], ["C", "4a", 0.06, 0.651, 0.679], ["C", "4a", 0.0801, 0.349, 0.2512], ["C", "4a", 0.1046, 0.9422, 0.5338], ["C", "4a", 0.1084, 0.8321, 0.5935], ["C", "4a", 0.2017, 0.4599, 0.2862], ["C", "4a", 0.2071, 0.1463, 0.4449], ["C", "4a", 0.2197, 0.2885, 0.1902], ["H", "4a", 0.095, 0.8157, 0.2313], ["H", "4a", 0.1086, 0.6166, 0.1265], ["H", "4a", 0.1439, 0.5287, 0.3345], ["H", "4a", 0.2197, 0.4026, 0.0316], ["H", "4a", 0.2262, 0.2143, 0.9084], ["H", "4a", 0.2061, 0.7634, 0.9169], ["O", "4a", 0.186, 0.1788, 0.1378], ["S", "4a", 0.0219, 0.5114, 0.7449], ["S", "4a", 0.1688, 0.9345, 0.0272]], "relaxed_in": "r²SCAN+rVV10", "starting_structure": "a measured one from the Crystallography Open Database"}, "ground_state": {"method": "r²SCAN+rVV10", "program": "dft", "energy_above_hull_meV_per_atom": 268, "band_gap_eV": 2.6, "magnetic_order": "none"}, "notes_on_the_results": {"notes": ["Spin–orbit coupling doesn't change the gap in r²SCAN on this structure, and so is taken not to change HSE06's."]}, "run_times": {"this_property": ["HSE06 single point with band energies (76 atoms, 8 k-points, bands at 7 k-points): 2.4 min on 32 vCPUs (Intel Xeon).", "r²SCAN single point, 2 runs (76 atoms): 24 s (12 k-points) and 32 s (48 k-points) on 16 vCPUs (Intel Xeon).", "r²SCAN single point with band energies, 3 runs (76 atoms, 12 k-points): from 14 s (bands at 23 k-points) to 62 s (bands at 28 k-points) on 16 vCPUs, summing to 95 s.", "r²SCAN+SOC single point with band energies (76 atoms, 12 k-points, with a search for the band edges over many further k-points): 12 min on 16 vCPUs (Intel Xeon).", "Together these used 5.2 vCPU-hours.", "Of these, the runs added for a study of the band edges with spin–orbit coupling (methods run: r²SCAN, r²SCAN+SOC) used 3.9 vCPU-hours.", "A calculation may also rest on runs that weren't added for it."]}}